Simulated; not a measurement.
{"formula": "C12H23NO4", "space_group": "Cc", "property": "effective masses", "method": {"name": "r²SCAN+rVV10 without spin–orbit coupling or phonons, as the bare bands' conductivity masses, averaged over each edge's carriers at 300 K", "program": "The DFT code and BoltzTraP2 26.3.1"}, "notes": ["A carrier's mass is the harmonic mean over directions.", "The distance to the next band is the least at one k-point, among the states within 0.1 eV of the edge.", "A density-of-states mass gives the effective density of states at 300 K, and can lie under the conductivity mass where a band isn't parabolic.", "Values are capped at 50 mₑ. A heavier mass is only rough, and the interpolation's noise can make it far too light.", "Coordinates of k are in the reciprocal axes of the conventional cell.", "The remaining notes are on the crystal's structure and ground state.", "In a crystal of molecules, the gap in r²SCAN+rVV10 was typically 35 to 45% narrower than by G₀W₀ in our tests."], "structure": {"cell": {"a": 13.281, "b": 10.957, "c": 9.526, "beta": 113.91}, "sites": [["C", "4a", 0, 0.0067, 0], ["C", "4a", 0.0448, 0.4128, 0.3291], ["C", "4a", 0.0596, 0.2124, 0.9276], ["C", "4a", 0.0875, 0.106, 0.0394], ["C", "4a", 0.1219, 0.4085, 0.4977], ["C", "4a", 0.1557, 0.281, 0.5609], ["C", "4a", 0.2398, 0.2809, 0.7266], ["C", "4a", 0.2691, 0.1519, 0.7872], ["C", "4a", 0.3306, 0.3716, 0.3303], ["C", "4a", 0.3463, 0.1439, 0.9538], ["C", "4a", 0.3555, 0.2362, 0.3527], ["C", "4a", 0.3851, 0.4494, 0.475], ["H", "4a", 0.0311, 0.1842, 0.8077], ["H", "4a", 0.0264, 0.0608, 0.5923], ["H", "4a", 0.0826, 0.4562, 0.5633], ["H", "4a", 0.0818, 0.2321, 0.5523], ["H", "4a", 0.1053, 0.1426, 0.1541], ["H", "4a", 0.1326, 0.2694, 0.9537], ["H", "4a", 0.1643, 0.0655, 0.0442], ["H", "4a", 0.1939, 0.4638, 0.5106], ["H", "4a", 0.1876, 0.2312, 0.4881], ["H", "4a", 0.1953, 0.0993, 0.7727], ["H", "4a", 0.207, 0.3317, 0.7978], ["H", "4a", 0.2408, 0.3791, 0.286], ["H", "4a", 0.307, 0.1017, 0.7215], ["H", "4a", 0.3151, 0.3286, 0.7374], ["H", "4a", 0.3132, 0.1942, 0.4173], ["H", "4a", 0.3287, 0.1908, 0.2417], ["H", "4a", 0.3353, 0.4693, 0.9662], ["H", "4a", 0.3534, 0.4066, 0.2394], ["H", "4a", 0.3884, 0.3982, 0.5759], ["H", "4a", 0.4227, 0.0264, 0.1161], ["H", "4a", 0.486, 0.1207, 0.3943], ["H", "4a", 0.4948, 0.4574, 0.897], ["H", "4a", 0.4908, 0.191, 0.5558], ["O", "4a", 0.0032, 0.4825, 0.7783], ["O", "4a", 0.0271, 0.3191, 0.2484], ["O", "4a", 0.3665, 0.0295, 1.0025], ["O", "4a", 0.3854, 0.2324, 0.0357], ["N", "4a", 0.4746, 0.2042, 0.4397]], "relaxed_in": "r²SCAN+rVV10", "starting_structure": "a measured one from the Crystallography Open Database"}, "values": {"electron_mass_mₑ": 7.6, "electron_masses_by_direction_mₑ": {"at 2° from c": 3.0, "at 2° from the normal to the bc plane": 26, "along b": 36}, "electron_density_of_states_mass_mₑ": 9.0, "effective_density_of_conduction_states_at_300_K_per_cm3": 6.8e+20, "conduction_bottom_at": "Γ", "distance_to_the_next_conduction_band_eV": 0.11, "hole_mass_mₑ": 30, "hole_masses_by_direction_mₑ": {"at 10° from the normal to the ab plane": 16, "along b": 33, "at 10° from a": "over 50"}, "hole_density_of_states_mass_mₑ": 19, "effective_density_of_valence_states_at_300_K_per_cm3": 2.1e+21, "valence_top_at": "zone-boundary point k = (0.5, 0.5, 0)", "distance_to_the_next_valence_band_eV": 0.0}, "ground_state": {"method": "r²SCAN+rVV10", "program": "dft", "energy_above_hull_meV_per_atom": 84, "magnetic_order": "none"}, "notes_on_the_results": {"notes": ["The conduction band comes within 0.02 eV of its bottom at the zone-boundary point k = (0.5, 0.5, 0) too.", "Holes, whose edge lies at the zone-boundary point k = (0.5, 0.5, 0): 16.0 mₑ at 10° from the normal to the ab plane, 33.4 along b and 160 at 10° from a, with a harmonic mean of 30.4. Their density-of-states mass, with all bands and valleys, is 19.2 mₑ. At the edge's own wavevector, the next band lies 0.05 eV lower. Among the states within 0.1 eV of the edge, that vertical distance falls to zero.", "The remaining notes are on the crystal's structure and ground state.", "Its volume ends 5% smaller than in the measured structure from which it began. The calculation leaves out thermal and zero-point expansion."], "on_the_method": {"known_error": "We have no test on crystals of molecules or on bands as narrow as its electrons' and holes', whose masses depend strongly on the functional, and whose real carriers often hop as small polarons."}}, "run_times": {"this_property": ["r²SCAN+rVV10 single point with band energies, 5 runs (80 atoms, 18 k-points): from 15 s (bands at 33 k-points) to 2.4 min (bands at 187 k-points) on 16 vCPUs, summing to 6.2 min.", "BoltzTraP2, band interpolation and Boltzmann transport (80 atoms, 8 bands, 411 irreducible k-points): 4 s on 4 vCPUs (AMD EPYC).", "Together these used 99 vCPU-minutes."]}}